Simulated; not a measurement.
{"material": "amorphous SiO₂/largely crystalline HfO₂ with an oxide layer of 50% Sc and 50% Tc", "family": "dipole layers between amorphous silica and largely crystalline hafnia", "design": {"dopant": "Sc", "codopant": "Tc", "share": 50}, "added_cations_1e14_per_cm2": {"Sc": 3.63, "Tc": 3.63}, "method": "Learned potentials made this structure. NEP89 quenched the two films, and PET-MAD relaxed them, and then, with every mass set to 25 u, melted the middle of the stack at 5000 K, held it at 3200 K for 4.5 ps, cooled it to 1400 K in 9 ps and then to 100 K, and relaxed it. r²SCAN at 500 eV (PAW, Γ point, dipole correction) then relaxed it for up to 12 steps, towards 0.12 eV/Å. Atoms tagged 0 stayed where the potentials put them, and those tagged 2 moved as one body. The undoped stacks' and crystalline oxides' values were calculated beforehand in the DFT code, with the same PAW files. A threshold shift is the vacuum step of a blank, which is the same stack with a layer of HfO₂, less this stack's. In trials with Tc alone, no chain of bonds joined the silica to the hafnia in 8 of 11 cells. The shift of such a cell is that of two separate faces with the oxide between them, and not of a bonded gate stack.", "check_against_measurements": "This method missed its check: for six elements, differences between mean shifts were 0.32 V off, where 0.25 was allowed and predicting no change gives 0.44. That supports a large change's direction, and not its size. The other quantities are unchecked. Measured with Sc alone, in other stacks: −0.05 V for a whole film of its oxide, with fixed charge taken out (Adachi et al., ECS Transactions 11(4), 157, 2007). No measured shift was compared for Tc.", "limits": "There is no silicon channel, gate metal or fixed charge, and the layer was put at the interface by hand. The potentials have no explicit long-range electrostatics. PET-MAD's energies favour large dipoles more than r²SCAN's do, so it probably exaggerates differences between layers. The slab's free faces can set its gap. The melt's height is fixed by an assumed volume for each oxide, which the added thickness mostly repeats.", "note": "This is one small glass. Its step scatters from glass to glass by 0.6 to 1.2 V, depending on the layer, so only the mean of many is a prediction. A state's shares are as the DFT code divides it among the atoms, and another division would give other shares.", "zero_of_the_shifts": "The blank only adds HfO₂ to HfO₂, which should shift nothing, yet its vacuum step lies 0.26 ± 0.05 V from that of the stack with no layer, for an unknown cause. So the zero of these shifts is unsure by about that much, and those from the blank were mostly more negative than the measured ones. This layer's mean shift is negative from the blank and positive from the stack with no layer, so the calculation doesn't show which way it moves a threshold.", "threshold_shift_of_all_cells_V": {"mean": -0.241, "standard_error": 0.084, "cells": 105, "mean_from_the_stack_with_no_layer": 0.039}, "r2SCAN": {"vacuum_step_hafnia_less_silica_eV": -1.911, "slab_gap_eV": 0.531, "highest_filled_state_shares": {"O": 0.93, "Si": 0.07, "Hf": 0.0, "Sc": 0.0, "Tc": 0.0}, "lowest_empty_state_shares": {"O": 0.5, "Si": 0.0, "Hf": 0.02, "Sc": 0.01, "Tc": 0.48}, "threshold_shift_V": 1.027, "largest_force_left_eV_per_angstrom": 0.046, "dopants": {"Sc": {"effective_coordination_number": 5.86, "oxygen_bond_angstrom": 2.116, "share_of_its_oxygens_on_Si": 0.05, "share_of_its_oxygens_on_Hf": 0.68}, "Tc": {"effective_coordination_number": 3.91, "oxygen_bond_angstrom": 1.716, "share_of_its_oxygens_on_Si": 0.0, "share_of_its_oxygens_on_Hf": 0.31}}, "Si_O_Si_bridges": 46, "oxygens_on_one_Si": 3, "O_O_bonds": 0}, "structure_from_the_learned_potentials": {"cell_angstrom": [10.5, 10.5, 31.0], "elements": "O Si O O O O Si O O O Si O O Si O O Si Si Si O O Si O O O Si Si O Si O O O Si O O Si Si O O Si O Si O Si O O O O Si Si O O Si O O Si O O Si O O O O O O O Si O O O Si O O O Hf O O O O O Hf O O Hf O O Hf O O O Hf O O O Hf O O O Hf O Hf O O O O O O O O O O O Hf O O Hf Hf Hf O O Hf O O Hf Hf Hf Hf Hf Hf Hf O O O Hf Hf Hf O O O O O O Hf O O Sc O O Sc Sc O O Tc O Tc Tc O O O O O O Sc O O O O O O O O Tc", "tags": "0100100010110011011101001011001101001001100010000001001000010111011011111122122211121122122121122121112221121222221121222221212221111111211112121111111111111111111111111111", "positions_angstrom": [[7.891, 5.193, 6.612], [9.38, 1.761, 10.652], [6.822, 0.282, 8.342], [1.609, 0.13, 8.293], [1.856, 1.612, 10.573], [0.536, 1.276, 6.171], [8.693, 3.921, 7.276], [8.406, 7.182, 8.314], [6.215, 1.691, 16.883], [0.491, 7.145, 8.206], [8.886, 4.647, 10.452], [7.838, 1.722, 10.153], [2.058, 3.404, 5.662], [9.74, 7.282, 9.252], [9.683, 6.095, 10.375], [6.994, 8.834, 10.216], [4.563, 2.6, 8.551], [2.314, 7.971, 11.61], [3.391, 5.111, 12.61], [7.534, 4.921, 11.348], [5.439, 8.671, 8.046], [9.949, 9.332, 11.476], [3.94, 5.146, 5.524], [1.858, 6.798, 5.933], [2.051, 5.054, 9.714], [4.308, 0.776, 6.222], [6.502, 5.594, 12.484], [0.865, 8.674, 11.995], [6.03, 9.64, 9.196], [7.02, 7.79, 6.139], [5.973, 9.776, 12.426], [3.927, 1.142, 12.141], [7.302, 1.797, 8.608], [9.852, 8.735, 9.948], [4.41, 7.724, 5.778], [0.564, 7.515, 6.61], [7.053, 8.674, 11.846], [9.622, 7.086, 5.982], [4.414, 2.258, 5.474], [3.156, 2.313, 11.279], [9.839, 0.481, 11.568], [1.221, 1.483, 9.095], [6.127, 2.892, 8.649], [3.434, 6.524, 6.26], [4.946, 5.204, 12.118], [3.928, 3.719, 7.596], [5.436, 10.142, 5.865], [4.317, 1.161, 7.814], [8.194, 6.815, 6.733], [3.628, 3.622, 6.008], [8.135, 2.38, 7.324], [3.221, 5.035, 14.21], [0.884, 2.815, 6.592], [3.536, 6.479, 7.87], [10.129, 1.475, 9.253], [1.424, 10.497, 6.671], [8.848, 4.271, 8.837], [2.868, 0.084, 5.934], [5.616, 8.594, 6.429], [9.608, 3.318, 11.144], [0.703, 9.109, 6.352], [6.598, 7.206, 12.285], [0.633, 4.703, 15.807], [4.835, 10.234, 10.122], [10.112, 3.799, 6.503], [4.08, 2.722, 10.046], [2.524, 6.376, 9.139], [1.507, 2.741, 8.108], [2.492, 7.757, 9.982], [8.614, 8.859, 12.285], [4.538, 10.183, 11.73], [3.455, 9.023, 12.07], [5.275, 6.954, 16.698], [8.918, 8.505, 19.332], [10.096, 0.589, 23.997], [8.349, 9.973, 23.71], [10.132, 0.815, 21.895], [6.597, 9.651, 25.522], [8.347, 7.249, 23.518], [8.344, 2.0, 23.511], [4.972, 2.421, 21.433], [6.647, 9.649, 18.013], [1.317, 8.96, 19.838], [4.846, 8.504, 25.099], [10.051, 6.117, 21.877], [6.732, 8.662, 21.343], [1.345, 8.505, 25.103], [1.345, 4.727, 23.713], [7.79, 6.778, 17.033], [4.845, 9.974, 23.707], [8.345, 3.251, 25.097], [8.4, 0.673, 19.959], [8.346, 4.724, 23.71], [3.25, 6.108, 21.809], [8.327, 7.449, 21.41], [3.097, 1.958, 25.466], [3.1, 7.21, 25.475], [10.183, 5.952, 18.074], [6.596, 5.838, 24.001], [3.084, 0.861, 21.673], [4.813, 7.685, 21.397], [3.365, 8.782, 17.655], [4.843, 4.726, 23.711], [6.592, 7.21, 25.47], [6.595, 1.959, 25.464], [3.012, 3.368, 21.593], [5.065, 9.913, 15.695], [4.842, 7.251, 23.515], [9.973, 8.34, 16.893], [4.843, 2.0, 23.51], [10.092, 1.957, 25.469], [1.345, 9.975, 23.71], [3.095, 0.589, 23.995], [1.342, 7.253, 23.52], [1.37, 6.105, 20.021], [8.381, 2.188, 21.388], [8.347, 8.503, 25.101], [2.943, 4.295, 15.967], [3.094, 9.651, 25.523], [1.342, 2.002, 23.513], [4.844, 3.251, 25.096], [10.097, 9.65, 25.526], [10.093, 7.208, 25.479], [1.33, 7.523, 21.414], [10.095, 5.841, 24.004], [1.26, 2.262, 21.442], [1.344, 3.253, 25.099], [6.597, 0.588, 23.995], [3.094, 5.841, 24.003], [2.944, 4.805, 20.182], [1.249, 3.558, 19.747], [10.115, 3.36, 21.736], [6.548, 0.901, 21.893], [6.885, 4.752, 20.087], [1.799, 2.256, 18.142], [2.962, 10.161, 20.043], [6.595, 4.399, 25.524], [6.502, 6.158, 21.71], [4.732, 9.25, 19.987], [6.733, 3.421, 21.687], [3.035, 8.628, 21.682], [10.095, 4.398, 25.526], [10.084, 10.084, 20.244], [3.094, 4.399, 25.526], [4.898, 4.088, 20.093], [10.106, 4.839, 20.259], [2.68, 6.205, 17.007], [3.198, 0.955, 18.473], [5.124, 3.04, 18.107], [6.58, 5.049, 16.016], [8.344, 6.172, 19.83], [4.884, 3.968, 16.168], [3.918, 7.202, 17.703], [6.491, 4.501, 18.11], [9.156, 7.308, 17.927], [10.054, 3.355, 15.957], [2.049, 2.552, 16.166], [2.823, 3.641, 12.127], [5.448, 1.589, 19.677], [2.57, 6.491, 12.234], [8.488, 3.565, 19.862], [10.096, 2.409, 14.586], [6.489, 10.336, 20.082], [10.018, 8.65, 21.661], [1.002, 1.017, 19.765], [8.455, 4.002, 16.046], [6.781, 5.242, 14.042], [3.153, 3.845, 18.182], [7.772, 10.279, 15.525], [10.245, 2.405, 17.438], [4.243, 6.648, 19.399], [6.42, 0.001, 16.501]]}, "structure_after_r2SCAN": {"cell_angstrom": [10.5, 10.5, 31.0], "elements": "O Si O O O O Si O O O Si O O Si O O Si Si Si O O Si O O O Si Si O Si O O O Si O O Si Si O O Si O Si O Si O O O O Si Si O O Si O O Si O O Si O O O O O O O Si O O O Si O O O Hf O O O O O Hf O O Hf O O Hf O O O Hf O O O Hf O O O Hf O Hf O O O O O O O O O O O Hf O O Hf Hf Hf O O Hf O O Hf Hf Hf Hf Hf Hf Hf O O O Hf Hf Hf O O O O O O Hf O O Sc O O Sc Sc O O Tc O Tc Tc O O O O O O Sc O O O O O O O O Tc", "tags": "0100100010110011011101001011001101001001100010000001001000010111011011111122122211121122122121122121112221121222221121222221212221111111211112121111111111111111111111111111", "positions_angstrom": [[7.891, 5.193, 6.612], [9.374, 1.768, 10.65], [6.822, 0.282, 8.342], [1.609, 0.13, 8.293], [1.852, 1.609, 10.579], [0.536, 1.276, 6.171], [8.693, 3.921, 7.276], [8.406, 7.182, 8.314], [6.585, 1.122, 16.428], [0.491, 7.145, 8.206], [8.922, 4.653, 10.414], [7.836, 1.733, 10.154], [2.058, 3.404, 5.662], [9.74, 7.282, 9.252], [9.739, 6.091, 10.369], [7.004, 8.834, 10.203], [4.563, 2.6, 8.551], [2.311, 7.977, 11.619], [3.443, 5.136, 12.492], [7.506, 4.951, 11.147], [5.439, 8.671, 8.046], [9.945, 9.334, 11.469], [3.94, 5.146, 5.524], [1.858, 6.798, 5.933], [2.164, 5.054, 9.794], [4.308, 0.776, 6.222], [6.48, 5.577, 12.266], [0.865, 8.685, 11.99], [6.03, 9.64, 9.196], [7.02, 7.79, 6.139], [5.989, 9.782, 12.403], [3.931, 1.128, 12.144], [7.302, 1.797, 8.608], [9.844, 8.737, 9.946], [4.41, 7.724, 5.778], [0.564, 7.515, 6.61], [7.057, 8.668, 11.825], [9.622, 7.086, 5.982], [4.414, 2.258, 5.474], [3.158, 2.297, 11.278], [9.823, 0.478, 11.557], [1.221, 1.483, 9.095], [6.127, 2.892, 8.649], [3.434, 6.524, 6.26], [4.929, 5.261, 11.829], [3.928, 3.719, 7.596], [5.436, 10.142, 5.865], [4.317, 1.161, 7.814], [8.194, 6.815, 6.733], [3.628, 3.622, 6.008], [8.135, 2.38, 7.324], [3.581, 5.071, 14.097], [0.884, 2.815, 6.592], [3.536, 6.479, 7.87], [10.129, 1.487, 9.256], [1.424, 10.497, 6.671], [8.848, 4.271, 8.837], [2.868, 0.084, 5.934], [5.616, 8.594, 6.429], [9.606, 3.326, 11.152], [0.703, 9.109, 6.352], [6.6, 7.198, 12.256], [0.977, 4.21, 15.228], [4.824, 10.218, 10.12], [10.112, 3.799, 6.503], [4.082, 2.703, 10.05], [2.579, 6.374, 9.169], [1.507, 2.741, 8.108], [2.506, 7.766, 9.994], [8.613, 8.847, 12.276], [4.542, 10.172, 11.725], [3.468, 9.011, 12.085], [5.603, 6.422, 16.251], [9.459, 7.904, 18.724], [10.501, 0.028, 23.513], [8.753, 9.412, 23.226], [10.555, 0.243, 21.405], [7.001, 9.09, 25.038], [8.752, 6.688, 23.034], [8.749, 1.439, 23.027], [5.354, 1.872, 20.963], [7.143, 9.107, 17.583], [1.758, 8.425, 19.36], [5.25, 7.942, 24.615], [10.455, 5.559, 21.397], [7.168, 8.106, 20.836], [1.75, 7.944, 24.619], [1.75, 4.166, 23.229], [8.172, 6.23, 16.588], [5.25, 9.413, 23.224], [8.75, 2.69, 24.613], [8.81, 0.099, 19.487], [8.751, 4.163, 23.226], [3.655, 5.571, 21.328], [8.739, 6.877, 20.942], [3.502, 1.397, 24.982], [3.505, 6.648, 24.991], [10.514, 5.194, 17.631], [7.0, 5.277, 23.518], [3.492, 0.317, 21.175], [5.227, 7.157, 20.939], [3.809, 8.316, 17.245], [5.248, 4.165, 23.227], [6.997, 6.649, 24.986], [7.0, 1.398, 24.98], [3.386, 2.825, 21.154], [5.739, 9.233, 15.186], [5.247, 6.69, 23.031], [10.524, 7.514, 16.295], [5.248, 1.439, 23.026], [10.497, 1.396, 24.985], [1.75, 9.414, 23.226], [3.5, 0.028, 23.512], [1.747, 6.692, 23.036], [1.773, 5.573, 19.54], [8.773, 1.629, 20.907], [8.752, 7.942, 24.617], [3.314, 3.824, 15.562], [3.499, 9.09, 25.039], [1.747, 1.441, 23.029], [5.249, 2.69, 24.612], [10.502, 9.088, 25.042], [10.498, 6.646, 24.995], [1.746, 6.986, 20.931], [10.5, 5.28, 23.52], [1.648, 1.697, 20.96], [1.749, 2.692, 24.615], [7.002, 0.026, 23.511], [3.499, 5.28, 23.519], [3.329, 4.251, 19.736], [1.644, 3.009, 19.295], [10.505, 2.797, 21.261], [6.947, 0.346, 21.415], [7.267, 4.188, 19.614], [2.15, 1.758, 17.65], [3.388, 9.639, 19.533], [7.0, 3.838, 25.04], [6.891, 5.604, 21.238], [5.146, 8.718, 19.521], [7.122, 2.865, 21.215], [3.449, 8.092, 21.205], [10.5, 3.837, 25.042], [10.497, 9.528, 19.733], [3.498, 3.838, 25.042], [5.261, 3.524, 19.627], [10.491, 4.278, 19.779], [2.987, 5.745, 16.682], [3.612, 0.531, 18.011], [5.453, 2.445, 17.64], [6.893, 4.534, 15.614], [8.725, 5.615, 19.361], [5.217, 3.382, 15.706], [4.279, 6.706, 17.27], [6.824, 3.933, 17.657], [9.624, 6.645, 17.399], [10.397, 2.876, 15.429], [2.404, 2.077, 15.693], [2.848, 3.619, 12.162], [5.853, 1.04, 19.212], [2.541, 6.497, 12.257], [8.867, 3.003, 19.391], [10.473, 1.845, 14.124], [6.894, 9.796, 19.615], [10.412, 8.093, 21.147], [1.386, 0.47, 19.248], [8.789, 3.518, 15.454], [6.82, 5.037, 13.744], [3.495, 3.376, 17.698], [8.416, 9.878, 15.211], [10.59, 2.001, 16.956], [4.664, 6.135, 18.93], [6.97, -0.54, 16.068]]}, "run_times": ["melt and quench of 2 cells with the learned potential PET-MAD, 64 runs (172 atoms): 2,296 to 7,483 s each on 4 vCPUs (AMD EPYC, Intel Xeon).", "r²SCAN relaxation, 128 runs (172 atoms): 174 to 1,281 s each on 16 vCPUs (AMD EPYC, Intel Xeon).", "HSE06 single point, 4 runs (172 atoms): 741 to 2,002 s each on 16 vCPUs (AMD EPYC, Intel Xeon)."]}